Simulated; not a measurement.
{"material": "amorphous Ta₀.₉La₀.₁O₂.₄ on Si", "family": "amorphous insulators on silicon, germanium and other cubic channels", "design": {"channel": "Si", "host": "Ta", "guest": "La", "share": 0.1, "nitrogen": 0}, "what": "one periodic stack of amorphous Ta₀.₉La₀.₁O₂.₄ and Si(001), with two interfaces", "formula": "La3Ta27O88Si88", "method": "A stack is periodic, with two abrupt interfaces on Si(001), and has no native oxide, interlayer, hydrogen or fixed charge. The insulator has just enough extra anions to take the electrons of the faces' cut bonds. The insulator was melted and quenched between the faces by the learned potential PET-MAD, with every mass set to 25 u, under restraints that keep the channel whole, its back bonds free of anions, the anions apart and the film unpolarised. Then r²SCAN relaxed it for up to about eight steps at one k-point, with the channel's inner planes held, and lined up the two sides by the potentials at their atoms. The insulator's edges are medians over 6 cells of the glass alone, which PET-MAD quenched and r²SCAN relaxed. They are from PBE0 with 1/ε∞ of exact exchange, in one snapshot of PET-MAD's zero-point and 300 K vibrations. The channel's edges are HSE06's at r²SCAN's lattice, with the valence edge raised as spin–orbit coupling raises r²SCAN's. The code is our DFT code, but for the channel's lattice and spin–orbit shift and the glass's ε∞, which are VASP's.", "check_against_measurements": {"summary": "This method failed its check, against internal photoemission from one group on 12 channels and photoemission from seven groups on silicon. Between channels, a change in the insulator's conduction edge over the channel's valence edge was 0.68 eV off (root mean square), where 0.5 was allowed and predicting no change gives 0.70. A change of insulator was 0.69 eV off for electrons, against 0.64, and 0.87 for holes, against 0.92. Without silica, both were about twice as far off as predicting no change. Against internal photoemission, the conduction edges of insulators other than silica lay 0.5 eV too low on silicon, on average, and 0.5 eV too high on germanium. Barriers for holes were 0.7 eV too high on average, and Al₂O₃'s and HfO₂'s on silicon 0.9 to 2.3 eV too high. Nine of the alloy channels weren't compared, SiGe among them. The channel's gap, which the barrier for electrons subtracts, is unchecked, as are the density, the permittivity and the bonds.", "properties": {}}, "caveats": ["The potential feels no long-range field, and it sets where the ions near the interface end up, and so the interface's dipole. Melting eight pairs again in r²SCAN moved their mean barriers by up to 0.7 eV, and the standard errors leave that out.", "A stack has a gap if r²SCAN gives it over 0.3 eV at its one k-point. The others are averaged in, and the mean is unsound if they are the majority.", "By our own rule, a cell is partly crystallised if its cations' strongest Bragg peak is over half a perfect crystal's. Glassy ones have 0.15 to 0.4 of it, and some lie between.", "The hybrid's gaps of these glasses can miss those of real films by about 2 eV either way. Silica's is 9.9 eV against a measured 8.9 (Afanas'ev and Stesmans, 2000)."], "against_photoemission": "This very pair wasn't compared. In the check's Ta₂O₅ on Si, the barrier for holes is 0.53 eV above one group's measured value. This design may miss by another amount.", "this_stack": {"electron_barrier_ev": 1.138, "hole_barrier_ev": 3.32, "r2scan_gap_at_one_k_point_ev": 1.295}, "mean_of_all_stacks": {"electron_barrier_ev": 0.774, "hole_barrier_ev": 3.682, "percent_with_a_gap": 90.0}, "partly_crystallised": false, "strongest_bragg_peak_of_the_cations": 0.235, "mean_atom_of_the_channel_faces": {"bonds_to_insulator_anions": 2.0, "bonds_to_insulator_cations": 0.0, "bonds_along_the_face": 0.0, "share_with_under_four_bonds": 0.0}, "largest_force_left_ev_angstrom": 0.068, "quench_ps": 14.1, "structure_from_learned_potential": {"lattice_angstrom": [[10.88, 0.0, 0.0], [0.0, 10.88, 0.0], [0.0, 0.0, 31.022]], "sites_fractional": [["Si", 0.0109, 0.0218, 0.4365], ["Si", 0.2226, 0.2262, 0.4373], ["Si", 0.0285, 0.5167, 0.438], ["Si", 0.225, 0.7327, 0.441], ["Si", 0.5278, 0.0169, 0.4347], ["Si", 0.7238, 0.2294, 0.4341], ["Si", 0.5164, 0.5345, 0.44], ["Si", 0.7283, 0.7362, 0.435], ["Si", 0.1305, 0.3767, 0.3934], ["Si", 0.3734, 0.1222, 0.3958], ["Si", 0.1218, 0.8752, 0.3961], ["Si", 0.3716, 0.6327, 0.3961], ["Si", 0.6146, 0.379, 0.3964], ["Si", 0.87, 0.1253, 0.3923], ["Si", 0.6275, 0.8762, 0.3903], ["Si", 0.8774, 0.6228, 0.3966], ["Si", 0.9996, 0.2528, 0.3507], ["Si", 0.25, 0.9969, 0.3515], ["Si", 0.9981, 0.75, 0.3516], ["Si", 0.2547, 0.5021, 0.3508], ["Si", 0.4951, 0.2509, 0.3516], ["Si", 0.7521, 0.9999, 0.3483], ["Si", 0.4967, 0.7512, 0.3501], ["Si", 0.7495, 0.4981, 0.3523], ["Si", 0.125, 0.125, 0.3069], ["Si", 0.375, 0.375, 0.3069], ["Si", 0.125, 0.625, 0.3069], ["Si", 0.375, 0.875, 0.3069], ["Si", 0.625, 0.125, 0.3069], ["Si", 0.875, 0.375, 0.3069], ["Si", 0.625, 0.625, 0.3069], ["Si", 0.875, 0.875, 0.3069], ["Si", 0.0, 0.0, 0.263], ["Si", 0.25, 0.25, 0.263], ["Si", 0.0, 0.5, 0.263], ["Si", 0.25, 0.75, 0.263], ["Si", 0.5, 0.0, 0.263], ["Si", 0.75, 0.25, 0.263], ["Si", 0.5, 0.5, 0.263], ["Si", 0.75, 0.75, 0.263], ["Si", 0.125, 0.375, 0.2192], ["Si", 0.375, 0.125, 0.2192], ["Si", 0.125, 0.875, 0.2192], ["Si", 0.375, 0.625, 0.2192], ["Si", 0.625, 0.375, 0.2192], ["Si", 0.875, 0.125, 0.2192], ["Si", 0.625, 0.875, 0.2192], ["Si", 0.875, 0.625, 0.2192], ["Si", 0.0, 0.25, 0.1754], ["Si", 0.25, 0.0, 0.1754], ["Si", 0.0, 0.75, 0.1754], ["Si", 0.25, 0.5, 0.1754], ["Si", 0.5, 0.25, 0.1754], ["Si", 0.75, 0.0, 0.1754], ["Si", 0.5, 0.75, 0.1754], ["Si", 0.75, 0.5, 0.1754], ["Si", 0.125, 0.125, 0.1315], ["Si", 0.375, 0.375, 0.1315], ["Si", 0.125, 0.625, 0.1315], ["Si", 0.375, 0.875, 0.1315], ["Si", 0.625, 0.125, 0.1315], ["Si", 0.875, 0.375, 0.1315], ["Si", 0.625, 0.625, 0.1315], ["Si", 0.875, 0.875, 0.1315], ["Si", 0.0024, 0.0032, 0.0866], ["Si", 0.2443, 0.2478, 0.087], ["Si", 0.001, 0.499, 0.0861], ["Si", 0.2474, 0.7515, 0.0861], ["Si", 0.5057, 0.9932, 0.0879], ["Si", 0.7488, 0.2507, 0.0874], ["Si", 0.5022, 0.4993, 0.0866], ["Si", 0.747, 0.7481, 0.0867], ["Si", 0.117, 0.3675, 0.04], ["Si", 0.3741, 0.1155, 0.0478], ["Si", 0.1243, 0.8794, 0.0407], ["Si", 0.3713, 0.6206, 0.0433], ["Si", 0.628, 0.3736, 0.0417], ["Si", 0.8744, 0.1285, 0.0434], ["Si", 0.6204, 0.8658, 0.0398], ["Si", 0.8745, 0.6259, 0.0431], ["Si", 0.9621, 0.2727, 0.9938], ["Si", 0.2793, 0.979, 0.9985], ["Si", 0.9792, 0.7704, 0.9991], ["Si", 0.272, 0.4686, 0.0013], ["Si", 0.4771, 0.2568, 0.0054], ["Si", 0.7734, 0.9789, 0.003], ["Si", 0.4707, 0.7545, 0.9948], ["Si", 0.7644, 0.4898, 0.9974], ["O", 0.7927, 0.2915, 0.4747], ["O", 0.5158, 0.2891, 0.5283], ["O", 0.6455, 0.6425, 0.7642], ["Ta", 0.7971, 0.0294, 0.812], ["O", 0.8973, 0.8943, 0.801], ["Ta", 0.6257, 0.6276, 0.9023], ["O", 0.2772, 0.2712, 0.4839], ["O", 0.2718, 0.3951, 0.836], ["Ta", 0.2644, 0.8167, 0.7207], ["O", 0.5872, 0.1535, 0.6077], ["O", 0.4924, 0.183, 0.9603], ["O", 0.7594, 0.5874, 0.8696], ["Ta", 0.6289, 0.3306, 0.8665], ["O", 0.1289, 0.7598, 0.7514], ["Ta", 0.837, 0.9113, 0.5235], ["O", 0.0056, 0.2546, 0.5475], ["Ta", 0.9331, 0.1979, 0.8874], ["O", 0.3857, 0.0466, 0.6393], ["Ta", 0.058, 0.2015, 0.7894], ["O", 0.9534, 0.9672, 0.481], ["Ta", 0.3534, 0.9225, 0.5191], ["O", 0.5329, 0.2, 0.8795], ["O", 0.5647, 0.8771, 0.6507], ["O", 0.6931, 0.0081, 0.5305], ["O", 0.9843, 0.4391, 0.4796], ["O", 0.8759, 0.8771, 0.9876], ["O", 0.6605, 0.9942, 0.8468], ["Ta", 0.3801, 0.9836, 0.8043], ["O", 0.6336, 0.4985, 0.5652], ["O", 0.3606, 0.856, 0.5764], ["O", 0.3379, 0.0329, 0.8634], ["O", 0.032, 0.7105, 0.956], ["O", 0.8026, 0.6119, 0.6353], ["O", 0.7394, 0.0861, 0.6681], ["Ta", 0.6225, 0.1621, 0.55], ["Ta", 0.2717, 0.9273, 0.6285], ["Ta", 0.2132, 0.4453, 0.893], ["O", 0.925, 0.5721, 0.7292], ["O", 0.1066, 0.1344, 0.4463], ["O", 0.2344, 0.499, 0.9524], ["Ta", 0.5775, 0.218, 0.7554], ["O", 0.8666, 0.3853, 0.9824], ["O", 0.2123, 0.253, 0.7701], ["O", 0.7044, 0.0777, 0.7655], ["O", 0.9638, 0.1914, 0.7355], ["O", 0.2586, 0.8435, 0.8201], ["Ta", 0.5704, 0.0467, 0.6572], ["Ta", 0.7631, 0.6274, 0.5802], ["O", 0.206, 0.509, 0.7485], ["Ta", 0.888, 0.3547, 0.5229], ["O", 0.1329, 0.9673, 0.5957], ["Ta", 0.8543, 0.2135, 0.6881], ["O", 0.5021, 0.8703, 0.8005], ["O", 0.9884, 0.2119, 0.9457], ["Ta", 0.4713, 0.4781, 0.5477], ["Ta", 0.5064, 0.6853, 0.7909], ["O", 0.9758, 0.1555, 0.6414], ["O", 0.427, 0.5322, 0.7953], ["Ta", 0.0417, 0.5495, 0.7695], ["O", 0.2948, 0.2791, 0.909], ["O", 0.7598, 0.2613, 0.5547], ["Ta", 0.6702, 0.96, 0.9072], ["O", 0.4775, 0.9367, 0.4755], ["O", 0.0946, 0.0277, 0.7946], ["O", 0.7891, 0.3016, 0.8883], ["O", 0.5043, 0.9631, 0.9159], ["Ta", 0.3164, 0.4041, 0.7779], ["O", 0.5189, 0.1142, 0.7086], ["O", 0.3367, 0.7733, 0.6573], ["O", 0.4469, 0.0778, 0.5432], ["O", 0.4571, 0.5111, 0.488], ["O", 0.4161, 0.6101, 0.581], ["O", 0.0123, 0.3936, 0.7903], ["O", 0.7092, 0.2893, 0.7212], ["O", 0.3814, 0.3684, 0.9963], ["O", 0.7229, 0.0418, 0.9585], ["La", 0.7334, 0.5196, 0.7011], ["O", 0.0177, 0.6666, 0.8146], ["O", 0.6238, 0.1251, 0.4526], ["O", 0.8798, 0.1812, 0.818], ["O", 0.0466, 0.436, 0.8911], ["O", 0.1264, 0.6238, 0.4532], ["O", 0.7116, 0.7975, 0.9109], ["O", 0.4644, 0.1295, 0.7937], ["O", 0.2771, 0.7921, 0.4861], ["O", 0.2687, 0.045, 0.9509], ["O", 0.5153, 0.6942, 0.8572], ["O", 0.313, 0.9622, 0.7469], ["O", 0.8667, 0.5021, 0.5519], ["O", 0.0683, 0.8396, 0.8704], ["Ta", 0.0777, 0.85, 0.8121], ["Ta", 0.4948, 0.7187, 0.6254], ["O", 0.4952, 0.7006, 0.9463], ["O", 0.6284, 0.631, 0.4494], ["O", 0.7076, 0.5591, 0.9557], ["O", 0.21, 0.1838, 0.581], ["O", 0.9182, 0.0209, 0.5632], ["Ta", 0.3277, 0.2134, 0.539], ["La", 0.9631, 0.644, 0.8908], ["La", 0.3171, 0.7978, 0.8957], ["O", 0.8561, 0.7671, 0.5565], ["O", 0.2279, 0.6129, 0.8788], ["O", 0.6234, 0.7367, 0.5836], ["O", 0.6317, 0.3212, 0.8071], ["O", 0.3589, 0.8548, 0.9837], ["O", 0.2407, 0.0422, 0.5129], ["Ta", 0.0409, 0.1185, 0.5887], ["O", 0.4497, 0.3363, 0.7446], ["O", 0.7687, 0.8102, 0.4776], ["O", 0.0762, 0.2071, 0.8545], ["O", 0.3986, 0.7233, 0.7421], ["Ta", 0.3832, 0.1361, 0.9136], ["O", 0.3395, 0.3744, 0.5657], ["O", 0.8597, 0.3642, 0.6651], ["O", 0.548, 0.4641, 0.8909], ["O", 0.555, 0.6062, 0.6609], ["O", 0.1744, 0.9166, 0.6789], ["O", 0.8585, 0.0439, 0.8845]]}, "structure_after_r2scan": {"lattice_angstrom": [[10.88, 0.0, 0.0], [0.0, 10.88, 0.0], [0.0, 0.0, 31.022]], "sites_fractional": [["Si", 0.0141, 0.0255, 0.4365], ["Si", 0.2254, 0.2275, 0.4374], ["Si", 0.0332, 0.5203, 0.4381], ["Si", 0.2262, 0.7373, 0.4416], ["Si", 0.5317, 0.0215, 0.4357], ["Si", 0.726, 0.2334, 0.4348], ["Si", 0.5196, 0.5388, 0.4399], ["Si", 0.7314, 0.7388, 0.4356], ["Si", 0.133, 0.3787, 0.3938], ["Si", 0.3754, 0.1233, 0.3964], ["Si", 0.1229, 0.8778, 0.3963], ["Si", 0.3729, 0.636, 0.3968], ["Si", 0.6156, 0.3812, 0.3969], ["Si", 0.871, 0.1278, 0.3929], ["Si", 0.6299, 0.8791, 0.3913], ["Si", 0.8794, 0.6244, 0.3974], ["Si", 0.0013, 0.2541, 0.3508], ["Si", 0.2516, 0.9982, 0.3514], ["Si", 0.9994, 0.751, 0.3516], ["Si", 0.2565, 0.504, 0.3507], ["Si", 0.4967, 0.252, 0.3516], ["Si", 0.7539, 0.0015, 0.3484], ["Si", 0.4988, 0.7534, 0.3504], ["Si", 0.751, 0.4999, 0.3524], ["Si", 0.125, 0.125, 0.3069], ["Si", 0.375, 0.375, 0.3069], ["Si", 0.125, 0.625, 0.3069], ["Si", 0.375, 0.875, 0.3069], ["Si", 0.625, 0.125, 0.3069], ["Si", 0.875, 0.375, 0.3069], ["Si", 0.625, 0.625, 0.3069], ["Si", 0.875, 0.875, 0.3069], ["Si", 0.0, 0.0, 0.263], ["Si", 0.25, 0.25, 0.263], ["Si", 0.0, 0.5, 0.263], ["Si", 0.25, 0.75, 0.263], ["Si", 0.5, 0.0, 0.263], ["Si", 0.75, 0.25, 0.263], ["Si", 0.5, 0.5, 0.263], ["Si", 0.75, 0.75, 0.263], ["Si", 0.125, 0.375, 0.2192], ["Si", 0.375, 0.125, 0.2192], ["Si", 0.125, 0.875, 0.2192], ["Si", 0.375, 0.625, 0.2192], ["Si", 0.625, 0.375, 0.2192], ["Si", 0.875, 0.125, 0.2192], ["Si", 0.625, 0.875, 0.2192], ["Si", 0.875, 0.625, 0.2192], ["Si", 0.0, 0.25, 0.1754], ["Si", 0.25, 0.0, 0.1754], ["Si", 0.0, 0.75, 0.1754], ["Si", 0.25, 0.5, 0.1754], ["Si", 0.5, 0.25, 0.1754], ["Si", 0.75, 0.0, 0.1754], ["Si", 0.5, 0.75, 0.1754], ["Si", 0.75, 0.5, 0.1754], ["Si", 0.125, 0.125, 0.1315], ["Si", 0.375, 0.375, 0.1315], ["Si", 0.125, 0.625, 0.1315], ["Si", 0.375, 0.875, 0.1315], ["Si", 0.625, 0.125, 0.1315], ["Si", 0.875, 0.375, 0.1315], ["Si", 0.625, 0.625, 0.1315], ["Si", 0.875, 0.875, 0.1315], ["Si", 0.0033, 0.0024, 0.0871], ["Si", 0.2445, 0.248, 0.088], ["Si", 0.0016, 0.499, 0.087], ["Si", 0.2489, 0.7505, 0.0865], ["Si", 0.5064, 0.9924, 0.0884], ["Si", 0.7508, 0.2493, 0.088], ["Si", 0.5022, 0.4984, 0.0871], ["Si", 0.7473, 0.7484, 0.087], ["Si", 0.1193, 0.3689, 0.0413], ["Si", 0.3733, 0.115, 0.0497], ["Si", 0.1256, 0.8787, 0.0415], ["Si", 0.371, 0.6185, 0.0434], ["Si", 0.6291, 0.3722, 0.0433], ["Si", 0.8781, 0.1295, 0.0436], ["Si", 0.6213, 0.8668, 0.0397], ["Si", 0.876, 0.6259, 0.0444], ["Si", 0.9683, 0.2756, 0.9957], ["Si", 0.2801, 0.9794, 0.0004], ["Si", 0.981, 0.7689, 0.0007], ["Si", 0.274, 0.4646, 0.0015], ["Si", 0.4784, 0.2546, 0.0083], ["Si", 0.7777, 0.9789, 0.0043], ["Si", 0.4701, 0.754, 0.9966], ["Si", 0.7666, 0.4879, 0.0007], ["O", 0.7979, 0.2972, 0.4745], ["O", 0.5212, 0.2951, 0.5345], ["O", 0.6686, 0.6516, 0.7679], ["Ta", 0.8329, 0.0438, 0.8209], ["O", 0.923, 0.9077, 0.8035], ["Ta", 0.6324, 0.627, 0.9061], ["O", 0.284, 0.2736, 0.4838], ["O", 0.2985, 0.4012, 0.8368], ["Ta", 0.2863, 0.8211, 0.7212], ["O", 0.606, 0.1503, 0.6101], ["O", 0.4966, 0.1748, 0.9644], ["O", 0.7708, 0.5988, 0.8745], ["Ta", 0.6422, 0.3262, 0.8712], ["O", 0.1504, 0.7623, 0.7525], ["Ta", 0.8464, 0.9097, 0.5241], ["O", 0.0152, 0.2519, 0.5472], ["Ta", 0.9665, 0.228, 0.8869], ["O", 0.4047, 0.0529, 0.6433], ["Ta", 0.0863, 0.2087, 0.7896], ["O", 0.9583, 0.9684, 0.4811], ["Ta", 0.3587, 0.9263, 0.5196], ["O", 0.5521, 0.1895, 0.8854], ["O", 0.5826, 0.8793, 0.6545], ["O", 0.7032, 0.006, 0.534], ["O", 0.9935, 0.4407, 0.4801], ["O", 0.8797, 0.8773, 0.9893], ["O", 0.6969, 0.9914, 0.8546], ["Ta", 0.3934, 0.9937, 0.8058], ["O", 0.6431, 0.5057, 0.5646], ["O", 0.3753, 0.8626, 0.5775], ["O", 0.3444, 0.0391, 0.8643], ["O", 0.0312, 0.7087, 0.9569], ["O", 0.8186, 0.6097, 0.6354], ["O", 0.7589, 0.0896, 0.672], ["Ta", 0.6305, 0.1599, 0.5519], ["Ta", 0.2911, 0.9349, 0.6299], ["Ta", 0.22, 0.4373, 0.8921], ["O", 0.9493, 0.5769, 0.728], ["O", 0.1091, 0.1373, 0.4487], ["O", 0.233, 0.4882, 0.9521], ["Ta", 0.6026, 0.2209, 0.7597], ["O", 0.8688, 0.3851, 0.9845], ["O", 0.2385, 0.2622, 0.7693], ["O", 0.7249, 0.092, 0.7773], ["O", 0.9879, 0.197, 0.736], ["O", 0.278, 0.8434, 0.821], ["Ta", 0.5894, 0.0476, 0.6608], ["Ta", 0.7776, 0.6263, 0.5804], ["O", 0.2339, 0.5182, 0.7473], ["Ta", 0.8981, 0.3536, 0.5224], ["O", 0.1492, 0.971, 0.5982], ["Ta", 0.876, 0.2166, 0.6892], ["O", 0.5186, 0.8827, 0.805], ["O", 0.0074, 0.2242, 0.9473], ["Ta", 0.4787, 0.4821, 0.548], ["Ta", 0.5281, 0.6968, 0.7932], ["O", 0.9909, 0.1583, 0.6417], ["O", 0.4459, 0.5462, 0.7963], ["Ta", 0.0688, 0.5619, 0.7677], ["O", 0.3104, 0.2809, 0.9103], ["O", 0.7671, 0.2601, 0.554], ["Ta", 0.6614, 0.9562, 0.9123], ["O", 0.4836, 0.9405, 0.4768], ["O", 0.1238, 0.0353, 0.7967], ["O", 0.8057, 0.3095, 0.8896], ["O", 0.4946, 0.9551, 0.9184], ["Ta", 0.3412, 0.4132, 0.7782], ["O", 0.5448, 0.1138, 0.7135], ["O", 0.3551, 0.779, 0.6587], ["O", 0.4551, 0.084, 0.5437], ["O", 0.4618, 0.5152, 0.4887], ["O", 0.4299, 0.6121, 0.585], ["O", 0.0446, 0.4074, 0.7899], ["O", 0.7326, 0.2921, 0.7251], ["O", 0.385, 0.3659, 0.9964], ["O", 0.7303, 0.0434, 0.9588], ["La", 0.7547, 0.5233, 0.7028], ["O", 0.035, 0.674, 0.8144], ["O", 0.6268, 0.1297, 0.4552], ["O", 0.9123, 0.2026, 0.8186], ["O", 0.0489, 0.4253, 0.891], ["O", 0.1286, 0.6282, 0.4547], ["O", 0.7088, 0.7976, 0.9194], ["O", 0.479, 0.1386, 0.797], ["O", 0.2783, 0.7986, 0.4867], ["O", 0.2712, 0.0475, 0.9527], ["O", 0.5273, 0.6983, 0.86], ["O", 0.3337, 0.9662, 0.7478], ["O", 0.8781, 0.4978, 0.5534], ["O", 0.0913, 0.8396, 0.8718], ["Ta", 0.099, 0.8534, 0.8132], ["Ta", 0.5116, 0.7186, 0.6274], ["O", 0.4929, 0.6979, 0.948], ["O", 0.6317, 0.6341, 0.4509], ["O", 0.7062, 0.5574, 0.9596], ["O", 0.2224, 0.1888, 0.5831], ["O", 0.9338, 0.0165, 0.5641], ["Ta", 0.3356, 0.2214, 0.5393], ["La", 0.9794, 0.6421, 0.8908], ["La", 0.3239, 0.7966, 0.8962], ["O", 0.8711, 0.7647, 0.5567], ["O", 0.2268, 0.6067, 0.8806], ["O", 0.6402, 0.7402, 0.5867], ["O", 0.6465, 0.3243, 0.8121], ["O", 0.3585, 0.8546, 0.9857], ["O", 0.2475, 0.0481, 0.5151], ["Ta", 0.0541, 0.119, 0.5887], ["O", 0.4773, 0.345, 0.7475], ["O", 0.7726, 0.8104, 0.4791], ["O", 0.1132, 0.2258, 0.8533], ["O", 0.4254, 0.7365, 0.7435], ["Ta", 0.3906, 0.1341, 0.916], ["O", 0.3393, 0.3859, 0.5638], ["O", 0.8748, 0.3677, 0.6666], ["O", 0.5606, 0.462, 0.8938], ["O", 0.5718, 0.6085, 0.664], ["O", 0.1958, 0.9232, 0.6808], ["O", 0.9063, 0.0683, 0.8828]]}, "definitions": "The barrier for holes is the channel's valence edge less the insulator's, and that for electrons is the insulator's conduction edge less the channel's. By our own rule, the glass's valence edge passes over one filled level for every 20 anions, which in oxides usually puts it 0.2 to 0.7 eV under the highest, and with nitrogen can put it further. Its conduction edge passes over up to as many empty levels that are spread over fewer than ten atoms.", "run_times": ["r²SCAN and HSE06 on the channel's crystal in our DFT code (8 atoms): 26 s on 16 vCPUs (Intel Xeon).", "melt, quench and vibrations of the glass with PET-MAD, 6 runs (102 atoms): 1,970 to 2,643 s each on 4 vCPUs (AMD EPYC).", "r²SCAN relaxation of the glass in our DFT code, 6 runs (102 atoms): 142 to 890 s each on 16 vCPUs (AMD EPYC, Intel Xeon).", "levels of the glass in our DFT code, once with HSE06 and twice with dielectric-dependent PBE0, 6 runs (102 atoms): 246 to 553 s each on 16 vCPUs (AMD EPYC).", "melt and quench of the insulator on the channel with PET-MAD, 10 runs (206 atoms): 891 to 1,404 s each on 16 vCPUs (AMD EPYC).", "r²SCAN relaxation of the stack in our DFT code, 10 runs (206 atoms): 92 to 307 s each on 16 vCPUs (AMD EPYC, Intel Xeon)."]}